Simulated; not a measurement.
{"formula": "Fe2SnSb2", "space_group": "C2/c", "property": "orbital make-up of the electronic states", "method": {"name": "r²SCAN, with Löwdin's projections of the states", "program": "our DFT code", "known_error": "In our tests on 61 crystals, our DFT code and VASP agreed within 0.05 eV on a centre and 1 point on a share nine times in ten, but another choice of orbitals often changes a share by 10 to 60% of itself, and typically moves a centre by 0.1 eV, or by 0.3 for an early metal's d and 0.7 for a metal's p."}, "notes": ["Our DFT code projects the states on free atoms' orbitals, made orthogonal by Löwdin's method, and our own script averages over energy, so counts and shares are approximate.", "A shell's centre is the mean energy of the middle 80% of its filled states, over all its element's atoms, and its marks are the means around their 10% and 90% points. Its count includes its share of the bonds, so a formally empty shell has one too.", "Energies are from the Fermi level, and states are counted down to −12 eV, or −17 for Sn 5s, Sn 5p, Sb 5s and Sb 5p. A shell may have gaps between its marks, so its centre is a mean and needn't be a level. Weight in a distant band can pull a mark far out, and the centre too.", "Densities of states are of both spins, and are converged to about 5%, except beside narrow peaks and in dips. Those at the Fermi level are averaged over about 0.1 eV, so beside a steep edge they take in its tail.", "The rest of the states lies in shells that aren't named, such as most elements' outer s, or in no orbital, as between the atoms. Most metals' empty p shells aren't projected on, so their neighbours' counts and shares take in part of that weight.", "These states are calculated without spin–orbit coupling, which would split Sb 5p and Sn 5p.", "The remaining notes are on the crystal's structure and ground state.", "r²SCAN puts the magnetic metals Cr, Fe and Co too low in energy beside many of their compounds, so one that has been made can seem unstable, most of all where that element is among its competing phases.", "r²SCAN can give a metal moments that are too large, or that the real one lacks, and can choose the wrong order."], "values": {"filled_shells": {"Fe 3d": {"electrons_per_atom": 6.8, "centre_eV": -2.56, "lower_mark_eV": -4.2, "upper_mark_eV": -0.6}, "Sn 5s": {"electrons_per_atom": 1.6, "centre_eV": -7.0, "lower_mark_eV": -9.1, "upper_mark_eV": -2.7}, "Sn 5p": {"electrons_per_atom": 2.6, "centre_eV": -2.8, "lower_mark_eV": -7.3, "upper_mark_eV": -0.6}, "Sb 5s": {"electrons_per_atom": 1.7, "centre_eV": -9.4, "lower_mark_eV": -11.2, "upper_mark_eV": -4.6}, "Sb 5p": {"electrons_per_atom": 3.5, "centre_eV": -3.09, "lower_mark_eV": -6.2, "upper_mark_eV": -0.8}}, "states_at_the_fermi_level_per_eV_per_atom": 0.62, "mean_states_per_eV_per_atom_in_ranges_from_the_fermi_level": {"−1.5 to 0 eV": 0.8, "−0.3 to 0 eV": 0.84, "0 to 0.3 eV": 0.52, "0 to 1.5 eV": 0.66}, "shares_at_the_fermi_level_percent": {"Fe 3d": 61, "Sb 5p": 18, "Sn 5p": 12, "Sb 5s": 2, "Sn 5s": 1, "the rest": 6}, "states_at_the_fermi_level_per_eV_per_atom_of_its_element": {"Fe 3d": 0.94, "Sn 5s": 0.035, "Sn 5p": 0.37, "Sb 5s": 0.029, "Sb 5p": 0.28}}, "structure": {"cell": {"a": 11.45, "b": 6.902, "c": 6.56, "beta": 125.78}, "sites": [["Fe", "8f", 0.0794, 0.2431, 0.4798], ["Sn", "4e", 0, 0.5947, 0.25], ["Sb", "8f", 0.1742, 0.0828, 0.236]], "relaxed_in": "r²SCAN", "starting_structure": "a calculated one from the Alexandria database"}, "ground_state": {"method": "r²SCAN", "program": "our DFT code", "energy_above_hull_meV_per_atom": 175, "magnetic_order": "antiferromagnetic"}, "notes_on_the_results": {"notes": ["Within 1.5 eV of the Fermi level the density of states, per eV and atom and averaged over about 0.1 eV, is highest (1.05) at +1.40 eV. Within 1.5 eV of the Fermi level it is lowest (0.48) at +0.85 eV."]}, "run_times": {"this_property": ["Our DFT code, r²SCAN single point with density of states (10 atoms, 7×7×7 k-mesh, 12×12×12 k-mesh for the density of states, spin-polarised): 4.9 min on 16 vCPUs (Intel Xeon)."]}}